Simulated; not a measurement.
{"formula": "BaBe2H6", "space_group": "C2/c", "property": "orbital make-up of the electronic states", "method": {"name": "r²SCAN, with Löwdin's projections of the states", "program": "our DFT code", "known_error": "In our tests on 61 crystals, our DFT code and VASP agreed within 0.05 eV on a centre and 1 point on a share nine times in ten, but another choice of orbitals often changes a share by 10 to 60% of itself, and typically moves a centre by 0.1 eV, or by 0.3 for an early metal's d and 0.7 for a metal's p."}, "notes": ["Our DFT code projects the states on free atoms' orbitals, made orthogonal by Löwdin's method, and our own script averages over energy, so counts and shares are approximate.", "A shell's centre is the mean energy of the middle 80% of its filled states, over all its element's atoms, and its marks are the means around their 10% and 90% points. Its count includes its share of the bonds, so a formally empty shell has one too.", "Energies are from the valence-band top, and states are counted down to −12 eV, or −17 for Ba 5p. A shell may have gaps between its marks, so its centre is a mean and needn't be a level. Weight in a distant band can pull a mark far out, and the centre too.", "The shares of the highest filled and the lowest empty state are means over any states that are degenerate with them. Those within 0.3 eV can differ, since a flatter band nearby can outweigh that state.", "The rest of the states lies in shells that aren't named, such as most elements' outer s, or in no orbital, as between the atoms. Most metals' empty p shells aren't projected on, so their neighbours' counts and shares take in part of that weight.", "The empty d shell of Ba is projected on for the shares, and not for the counts.", "The d shell of Ba is wide enough to take in part of the neighbours' states, so its weight in the filled states can be too high.", "These states are calculated without spin–orbit coupling, which would split Ba 5p.", "The remaining notes are on the crystal's structure and ground state.", "The gap in r²SCAN is typically 20 to 30% too narrow, by our tests."], "structure": {"cell": {"a": 9.16, "b": 9.765, "c": 4.416, "beta": 107.1}, "sites": [["Ba", "4e", 0, 0.198, 0.25], ["Be", "8f", 0.2092, 0.444, 0.9158], ["H", "8f", 0.1319, 0.0448, 0.9417], ["H", "8f", 0.1372, 0.4488, 0.1751], ["H", "8f", 0.177, 0.3154, 0.761]], "relaxed_in": "r²SCAN", "starting_structure": "a calculated one from the Alexandria database"}, "values": {"filled_shells": {"Ba 5p": {"electrons_per_atom": 6.0, "centre_eV": -11.72, "lower_mark_eV": -11.9, "upper_mark_eV": -10.5}, "H 1s": {"electrons_per_atom": 1.2, "centre_eV": -2.52, "lower_mark_eV": -5.7, "upper_mark_eV": -0.7}}, "shares_within_0.3_eV_of_the_valence_band_top_percent": {"H 1s": 65, "Ba 5d": 5, "the rest": 29}, "shares_within_0.3_eV_of_the_conduction_band_bottom_percent": {"Ba 5d": 74, "H 1s": 3, "the rest": 23}, "shares_of_the_highest_filled_state_percent": {"H 1s": 67, "Ba 5d": 4, "the rest": 30}, "shares_of_the_lowest_empty_state_percent": {"Ba 5d": 76, "H 1s": 2, "the rest": 22}}, "ground_state": {"method": "r²SCAN", "program": "our DFT code", "energy_above_hull_meV_per_atom": 46, "magnetic_order": "none"}, "notes_on_the_results": {"notes": ["The highest energy at which Ba 5p holds most of the states is −11.49 eV, and the next band begins 4.50 eV above that."]}, "run_times": {"this_property": ["Our DFT code, r²SCAN single point with density of states, 2 runs (18 atoms, 96 k-points, 1,053-point k-mesh for the density of states): 10 to 25 s each on 16 vCPUs.", "Of these, the runs added for the analysis of the shells (methods run: r²SCAN) used 2.7 vCPU-minutes.", "Of these, the runs added for the analysis of the band edges (methods run: r²SCAN) used 6.7 vCPU-minutes.", "A calculation may also rest on runs that weren't added for it."]}}